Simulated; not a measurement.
{"formula": "Sc6PN2S3", "space_group": "C2/m", "property": "optical response and colour of a metal", "method": {"name": "r²SCAN", "program": "dft", "known_error": "In our tests on 21 metals, its reflectance near 633 nm missed the measured one by 4 percentage points in the median, but by 19 to 28 in copper, TiN and AuAl₂, and in an earlier test by 38 in VN."}, "notes": ["The spectrum is that of independent particles, without local fields or spin–orbit coupling. The free electrons' damping isn't calculated, but taken as 0.1 eV. The transitions between bands are smeared by 0.1 eV, and their lifetimes, which would smooth peaks and dips, are left out.", "A reflectance is a flat surface's at normal incidence, and the colour is that of its mirror reflection in daylight. They and ε are means over polarisations. The film is free-standing and has that mean ε, and the sunlight is AM1.5G. The sphere is far smaller than the wavelength, and a value for a range is a mean over photon energy. The dip is the lowest clear local minimum from 390 to 750 nm, and its place is only rough.", "The lowest plasmon is taken as the first energy at which ε₁ rises through zero with an ε₂ under 2, or under 5 if that zero is sharp. The strongest peak of energy loss can lie far higher. Over 8 eV ε₁ often grazes zero, so the plasmon can be many eV wide, and another zero could have counted. Its energy hasn't been tested against measurement."], "values": {"unscreened_plasma_energy_of_free_electrons_eV": 2.92, "least_unscreened_plasma_energy_over_polarisations_eV": 2.61, "polarisation_of_plasmon_and_onset": "in the direction in which the crystal conducts best", "lowest_plasmon_eV": 19.16, "interband_onset_eV": null, "reflectance_percent": {"450 nm": 23, "550 nm": 20, "633 nm": 22, "650 nm": 23}, "permittivity_at_633_nm": {"ε1": 2.1, "ε2": 4.7}, "dip_in_reflectance": {"wavelength_nm": 560, "reflectance_percent": 20}, "interband_ε2": {"0.5 eV": 55, "0.75 eV": 22, "1 eV": 8.5, "1.25 eV": 5.6, "1.5 eV": 6.5, "2 eV": 4.5, "3 eV": 4.6, "5 eV": 8.0}, "colour_CIELAB": {"L*": 53, "a*": 2, "b*": -4, "C*": 5}, "sunlight_absorbed_by_an_opaque_piece_percent": 58, "daylight_through_a_10_nm_film_percent": 64, "width_of_hyperbolic_range_eV": 0.32, "absorption_of_a_small_sphere_in_water_um2_per_um3": {"400 to 700 nm": 15, "700 to 1350 nm": 17}, "mean_interband_ε2_from_800_to_2500_nm": 15}, "structure": {"cell": {"a": 15.539, "b": 3.493, "c": 7.179, "beta": 104.7}, "sites": [["Sc", "4i", 0.1704, 0, 0.1244], ["Sc", "4i", 0.1798, 0, 0.5614], ["Sc", "4i", 0.4804, 0, 0.7406], ["P", "2a", 0, 0, 0], ["N", "4i", 0.3288, 0, 0.6603], ["S", "2c", 0, 0, 0.5], ["S", "4i", 0.3367, 0, 0.1693]], "relaxed_in": "r²SCAN", "starting_structure": "a calculated one from the Alexandria database"}, "ground_state": {"method": "r²SCAN", "program": "dft", "energy_above_hull_meV_per_atom": 88, "magnetic_order": "none"}, "notes_on_the_results": {"notes": ["The free electrons' plasma energy is 2.92 eV (3.4 along b, 2.7 at 44° from c and 2.6 at 29° from a). The plasmon is given for light polarised in the direction in which the crystal conducts best. That polarisation's ε₁ first rises through zero at 1.83 eV, but with an ε₂ of 3.3 that is too damped to count as a plasmon. With such a loss a zero counts only if its width is under a fifth of its energy, and this one's width is 0.58 eV. The lowest zero that is sharp, or has little loss, is the plasmon at 19.16 eV.", "Up to 8 eV, the mean ε₂ of the transitions between bands has a local peak of 8.4 at 5.4 eV. For light polarised in the direction in which the crystal conducts best, the ε₂ of the transitions between bands is already over 1 at 0.3 eV, the lowest energy that is looked at, so no onset is given. A clear window, in which it stays under 1 just above the plasmon, is looked for only where the plasmon lies under 5 eV.", "At 633 nm, by axis, ε is 1.4 + 3.1i along b, 1.7 + 2.9i at 41° from a and 3.2 + 8.1i at 26° from c. Depending on the polarisation, the reflectance runs from 15 to 33%, a contrast of 18 points.", "Between 0.5 and 5 eV, a small sphere of it in water absorbs with its most prominent peak at 1.61 eV, where its cross-section for each volume is 33 μm² per μm³ and ε is −2.8 + 3.0i for the polarisation that absorbs most. The sphere's plasmon needs ε₁ near −3.5 and a small ε₂.", "From 1.13 eV to 1.45 eV the crystal is hyperbolic: ε₁ is negative for one polarisation and positive for another, and in both larger in size than ε₂. The loss matters least at 1.24 eV, where ε is −9.4 + 6.0i along b and 7.2 + 4.8i at 36° from c. Its lower end is set by the positive ε₁, and just beyond it ε is 3.5 + 3.6i at 36° from c. Its upper end is set by the positive ε₁, and just beyond it ε is 9.9 + 10i at 32° from a."]}, "run_times": {"this_property": ["r²SCAN single point with independent-particle optics (12 atoms, 405 k-points, 137 bands, k·p interpolation between the k-points): 54 s on 16 vCPUs (AMD EPYC)."]}}